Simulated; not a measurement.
{"formula": "La2Ni7Al3", "space_group": "P2/m", "property": "electric field gradients and quadrupole couplings", "method": {"name": "r²SCAN", "program": "our DFT code", "known_error": "In our tests on 74 crystals, 83 quadrupole couplings of various elements lay typically 10% from the measured ones, and within 25% four times in five, though small ones can be far off."}, "notes": ["The gradients are for atoms at rest. Vzz is the tensor's principal value of largest size. A coupling is the size of eQVzz/h, for the isotope's tabulated quadrupole moment Q (Stone, IAEA, INDC(NDS)-0833, 2021). A site's number counts its element's sites in the structure's order."], "caution": "Some of these results are doubtful; see the notes after them.", "values": {"sites": {"La": {"Vzz_1e21_V_per_m2": 11.0, "asymmetry": 0.2, "isotope": "139La", "quadrupole_coupling_size_MHz": 54.6, "highest_NQR_line_MHz": 11.7}, "Ni1": {"Vzz_1e21_V_per_m2": 3.36, "asymmetry": 0.27, "isotope": "61Ni", "quadrupole_coupling_size_MHz": 13.2, "highest_NQR_line_MHz": 6.67}, "Ni2": {"Vzz_1e21_V_per_m2": 2.57, "asymmetry": 0.32, "isotope": "61Ni", "quadrupole_coupling_size_MHz": 10.1, "highest_NQR_line_MHz": 5.12}, "Ni3": {"Vzz_1e21_V_per_m2": 2.07, "asymmetry": 0.74, "isotope": "61Ni", "quadrupole_coupling_size_MHz": 8.1, "highest_NQR_line_MHz": 4.4}, "Ni4": {"Vzz_1e21_V_per_m2": -1.83, "asymmetry": 0.33, "isotope": "61Ni", "quadrupole_coupling_size_MHz": 7.17, "highest_NQR_line_MHz": 3.65}, "Ni5": {"Vzz_1e21_V_per_m2": -0.83, "asymmetry": 0.93, "isotope": "61Ni", "quadrupole_coupling_size_MHz": 3.25, "highest_NQR_line_MHz": 1.85}, "Al1": {"Vzz_1e21_V_per_m2": 2.36, "asymmetry": 0.46, "Vzz_axis": "at 89° to its shortest bond (to Ni)", "isotope": "27Al", "quadrupole_coupling_size_MHz": 8.35, "highest_NQR_line_MHz": 2.41}, "Al2": {"Vzz_1e21_V_per_m2": 2.19, "asymmetry": 0.24, "Vzz_axis": "along a", "isotope": "27Al", "quadrupole_coupling_size_MHz": 7.77, "highest_NQR_line_MHz": 2.31}}}, "structure": {"cell": {"a": 5.165, "b": 4.032, "c": 8.773, "beta": 91.26}, "sites": [["La", "2m", 0.2488, 0, 0.2364], ["Ni", "1b", 0, 0.5, 0], ["Ni", "1e", 0.5, 0.5, 0], ["Ni", "1f", 0, 0.5, 0.5], ["Ni", "2m", 0.2535, 0, 0.9164], ["Ni", "2m", 0.2512, 0, 0.5807], ["Al", "1h", 0.5, 0.5, 0.5], ["Al", "2n", 0.2392, 0.5, 0.7571]], "relaxed_in": "r²SCAN", "starting_structure": "a calculated one, made by putting other elements into a structure from the Materials Project or the Crystallography Open Database and relaxing it with the learned potential PET-OMat"}, "ground_state": {"method": "r²SCAN", "program": "our DFT code", "energy_above_hull_meV_per_atom": 39, "magnetic_order": "none"}, "notes_on_the_results": {"notes": ["By Löwdin's projections, Al1's p orbital along the axis of Vzz holds 0.74 electrons, and the two across it 0.86 each on average; Al2's p orbital along the axis of Vzz holds 0.76 electrons, and the two across it 0.88 each on average. These counts move charge from anions to cations, so they compare only between sites with like neighbours, and to about 0.03 electron. In our tests an imbalance of under 0.2 electron followed the gradient poorly.", "The gradient at Ni1, Ni2, Ni3, Ni4 and Ni5 is less sure than the known error says. In our repeats of gradients over 0.3 × 10²¹ V/m² that passed our other checks, our DFT code's and VASP's sizes differed by over a quarter at 17 of 48 sites of Ni and 12 of 44 of Ir, against 4% of all others.", "At La, Ni1, Ni2, Ni3, Ni4 and Ni5, a coarser mesh of k-points may change the gradient by up to a quarter, or by 0.04 × 10²¹ V/m² where it is small.", "Where the asymmetry is near 1, Vzz's sign and axis say little."]}, "run_times": {"this_property": ["Our DFT code, r²SCAN single point with electric field gradients, 2 runs (12 atoms): 18 s (480 k-points) and 37 s (990 k-points) on 16 vCPUs (AMD EPYC).", "Our DFT code, r²SCAN single point (12 atoms, 480 k-points): 26 s on 16 vCPUs (AMD EPYC).", "Together these used 22 vCPU-minutes."]}}